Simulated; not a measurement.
{"formula": "RbEuO2", "space_group": "R-3m", "property": "electric field gradients and quadrupole couplings", "method": {"name": "r²SCAN", "program": "dft", "known_error": "In our tests on 74 crystals, none a known magnet or with a U, 83 quadrupole couplings lay typically 10% from the measured ones, but small ones can be far off, and in four salts with nearly degenerate d orbitals Fe's Mössbauer splittings were mostly 1.6 to 3 times too large."}, "notes": ["The gradients are for atoms at rest. Vzz is the tensor's principal value of largest size. A coupling is the size of eQVzz/h, for the isotope's tabulated quadrupole moment Q (Stone, IAEA, INDC(NDS)-0833, 2021).", "Spin–orbit coupling is left out, which can move the gradients at and beside Eu. In our tests it moved some heavy elements' by next to nothing, and Bi's in Bi₂Se₃ by over half.", "The gradients are those of the magnetic state, whose order, uneven filling of the orbitals or slight distortion can give a site a gradient or an asymmetry that the structure's symmetry forbids. Where it makes a site's atoms differ, the largest is given. An NQR line leaves out the hyperfine field of that order, which would split it.", "The remaining notes are on the crystal's structure and ground state.", "r²SCAN puts Eu's filled 4f levels too high, which narrows the gap of a compound of divalent Eu or closes it, and its volume can be 5% too small. It also binds trivalent Eu too weakly, by about 0.6 eV for each Eu atom beyond its usual error, in our test against measurement.", "Beside the open 4f shell of trivalent Ce, Eu or Yb, the gap in r²SCAN usually opens at the 4f levels, and was 4 to 8 times too narrow in our tests on five oxides.", "r²SCAN can choose the wrong magnetic order, or give one to a crystal that really has none."], "caution": "The crystal's structure or ground state is in some doubt; see the notes after the results.", "values": {"sites": {"Rb": {"Vzz_1e21_V_per_m2": -10.9, "asymmetry": 0.0, "Vzz_axis": "along c", "isotope": "87Rb", "quadrupole_coupling_size_MHz": 35.3, "highest_NQR_line_MHz": 17.6}, "Eu": {"Vzz_1e21_V_per_m2": null}, "O": {"Vzz_1e21_V_per_m2": 1.43, "asymmetry": 0.0, "isotope": "17O", "quadrupole_coupling_size_MHz": 0.883, "highest_NQR_line_MHz": 0.265}}}, "structure": {"cell": {"a": 3.581, "c": 19.412}, "sites": [["Rb", "3a", 0, 0, 0], ["Eu", "3b", 0, 0, 0.5], ["O", "6c", 0, 0, 0.2258]], "relaxed_in": "r²SCAN", "starting_structure": "a measured one from the Crystallography Open Database"}, "ground_state": {"method": "r²SCAN", "program": "dft", "energy_above_hull_meV_per_atom": 0, "magnetic_order": "ferromagnetic", "kind_of_order_is_decided_in_this_method": false}, "notes_on_the_results": {"notes": ["In 10²¹ V/m², Vzz comes out as +17.8 (asymmetry 0.00) at Eu. That isn't given as a value, since the f shell isn't half full, and this calculation can't be relied on for which of its orbitals are filled.", "The remaining notes are on the crystal's structure and ground state.", "Its Eu has a moment of about 6 μB, which marks it as trivalent, or nearly so. The real trivalent ion has no moment in its ground state, since its orbital moment, which is left out here, cancels its spin. r²SCAN also puts its one empty majority-spin 4f level at or just above the Fermi level, which closes any real gap or makes it far too narrow.", "The magnetic order is undecided, since the lowest states are too close to rank with confidence."]}, "run_times": {"this_property": ["r²SCAN single point with electric field gradients (4 atoms, 578 k-points, spin-polarised): 21 s on 4 vCPUs (AMD EPYC)."]}}